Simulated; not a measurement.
{"material": "amorphous In₂₀As₈Te₇₂", "nominal_atomic_percent": {"As": 8.0, "In": 20.0, "Te": 72.0}, "how_its_cells_were_made": "A learned potential (a NEP) cooled 6 melts of about 100 atoms (starting temperature 1200 K) at 0.7 K/ps, under 0.3 GPa, and another, PET-MAD, annealed them. VASP, in r²SCAN+rVV10 without spin, then relaxed each glass's atoms and volume at 0 K. The melts were cooled under a load, which was chosen to bring six trial glasses near their measured densities. So fast a quench leaves more disorder than a real glass has, and the composition may really crystallise or unmix.", "cell": "Number 4 of 6. One cell's values scatter about the glass's.", "atoms_in_the_cell": {"As": 8, "In": 20, "Te": 72}, "structure": {"method": "A learned potential's quench, last relaxed in r²SCAN+rVV10 by our DFT code.", "cubic_cell_side_angstrom": 15.18, "positions_angstrom": {"As": [[12.73, 9.77, 0.1], [1.96, 10.08, 3.14], [11.17, 2.91, 11.39], [6.67, 14.56, 10.32], [11.47, 3.69, 8.98], [3.86, 8.6, 9.38], [9.46, 14.8, 7.8], [2.09, 10.37, 8.92]], "In": [[14.87, 2.6, 3.0], [9.37, 9.54, 13.31], [9.08, 11.04, 8.19], [4.1, 3.98, 0.72], [1.81, 1.47, 13.49], [6.99, 3.95, 6.92], [5.19, 14.49, 13.69], [2.45, 4.83, 8.9], [0.08, 6.49, 1.2], [7.98, 2.07, 14.9], [14.05, 14.58, 15.06], [1.72, 1.73, 7.13], [12.56, 5.91, 3.91], [12.84, 12.47, 7.61], [2.53, 13.42, 5.44], [4.72, 7.05, 12.58], [10.75, 6.94, 7.39], [9.92, 12.83, 1.03], [2.68, 13.4, 11.56], [10.84, 1.61, 2.36]], "Te": [[2.86, 8.21, 15.03], [5.19, 3.99, 9.22], [4.5, 13.63, 3.41], [6.12, 7.7, 1.51], [11.83, 4.38, 1.58], [10.73, 1.5, 14.58], [3.86, 14.94, 7.5], [5.25, 9.83, 12.6], [4.99, 1.19, 5.33], [10.7, 2.69, 5.35], [0.16, 11.93, 2.8], [6.39, 6.42, 10.22], [2.11, 4.18, 13.87], [7.57, 9.28, 11.17], [0.23, 7.73, 13.88], [4.09, 7.54, 6.96], [13.17, 5.83, 8.38], [1.68, 6.12, 6.44], [2.84, 6.45, 2.04], [3.95, 12.15, 9.42], [8.1, 1.63, 5.71], [3.81, 0.82, 11.61], [13.24, 9.63, 10.3], [14.05, 8.1, 3.03], [5.51, 1.13, 0.66], [6.1, 3.7, 3.11], [2.3, 6.97, 10.79], [9.13, 4.9, 8.66], [10.82, 13.07, 9.49], [11.43, 10.76, 2.17], [3.29, 12.46, 14.1], [11.91, 1.44, 7.55], [14.48, 8.5, 8.02], [14.4, 0.82, 12.6], [10.62, 7.48, 14.84], [9.49, 4.65, 12.38], [8.6, 9.03, 1.81], [14.82, 11.74, 0.07], [0.87, 10.31, 11.27], [7.33, 12.44, 4.58], [12.39, 6.88, 12.57], [13.35, 0.21, 2.53], [0.15, 15.04, 5.7], [10.14, 6.99, 4.73], [7.15, 13.26, 8.01], [4.27, 11.06, 2.32], [6.31, 5.79, 4.89], [6.3, 5.76, 14.62], [1.93, 15.12, 0.7], [5.99, 10.0, 5.02], [7.81, 11.12, 15.18], [2.37, 1.93, 2.68], [8.83, 14.78, 2.67], [1.79, 10.75, 5.66], [8.54, 1.13, 9.78], [0.68, 2.76, 9.45], [13.01, 10.02, 6.23], [11.83, 11.0, 13.05], [7.16, 8.96, 7.38], [15.07, 13.04, 11.46], [14.42, 3.89, 0.49], [7.19, 3.12, 12.41], [15.12, 13.88, 8.38], [7.59, 13.54, 12.58], [10.48, 8.87, 9.46], [14.13, 4.01, 5.26], [9.87, 11.22, 5.38], [8.57, 3.97, 1.84], [11.59, 13.41, 5.22], [3.21, 3.59, 5.58], [13.18, 4.22, 12.41], [11.24, 13.97, 13.96]]}}, "density": {"method": "The volume that VASP's r²SCAN+rVV10 gave after the learned potential's quench.", "known_error": "It was about 4% under the measured density in 32 chalcogenide glasses and films.", "g_per_cm3": 5.74}, "thermal_conductivity": {"method": "Calculated by the harmonic theory of Allen and Feldman, in r²SCAN+rVV10 without spin, by our plane-wave PAW DFT code. That relaxed the cell's atoms again at its volume, to 0.003 eV/Å, and found its force constants by perturbation theory, at 300 eV and Γ. They were interpolated to 4×4×4 wavevectors, with the long-ranged forces of the Born charges. A mode's diffusivity sums its couplings to the others by the heat flux, and we gave that sum's delta function a Gaussian's standard deviation of 0.27 meV, which is four spacings of the lower half of the modes. The modes have Bose–Einstein statistics, and the structure is frozen at every temperature. Anharmonicity, the long free paths of sound waves, any electrons' heat and a film's interfaces are left out.", "known_error": "It usually reads low, and it failed its check on changes. For about 35 chalcogenide glasses and films at room temperature, it gave a median of about 0.75 of the measured value, and 0.6 to 1.15 for eight in ten. Most bulk selenides read about 0.7, as did Ge₂Sb₂Te₅, the best-measured film, while one laboratory's films and two Te-rich glasses mostly read high. It followed the changes among bulk Ge–Ga–Se glasses, but among like tellurides it did worse than assuming none. Other temperatures are unchecked, and many such glasses soften or crystallise below 600 K.", "at_300_k_w_per_m_k": 0.131, "along_x_y_and_z_at_300_k_w_per_m_k": [0.139, 0.136, 0.119], "by_temperature_w_per_m_k": {"100 K": 0.124, "150 K": 0.128, "200 K": 0.13, "250 K": 0.131, "300 K": 0.131, "400 K": 0.132, "500 K": 0.132, "600 K": 0.132}}, "dielectric_response": {"method": "Perturbation theory in r²SCAN+rVV10 by our DFT code, on one shifted k-point, with the ions' part from the harmonic modes at Γ. One soft mode can dominate that part in a cell.", "known_error": "These weren't checked against measurements, and defect levels in a quenched cell's gap can inflate them. In 99 chalcogenide cells the electronic constant was a median 6% above that of a method in VASP, and the static one 9%. In this cell, the program warned that the k-points may be too few for this response.", "electronic_dielectric_constant": 15.6, "static_dielectric_constant": 31.6, "mean_born_charges_e": {"As": 1.55, "In": 2.97, "Te": -1.0}}, "run_times": ["r²SCAN+rVV10 relaxation, perturbation theory with a field and Allen–Feldman sums in our DFT code (100 atoms): 3,082 s on 16 vCPUs (AMD EPYC)."]}